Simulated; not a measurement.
{"formula": "Y8CoZn2", "space_group": "Cm", "property": "a calculation that gave no result", "of": {"calculation": "the spins' linear response", "settings": {"transition": "Curie", "functional": "r2SCAN"}}, "method": {"name": "the spins' linear response, for the crystal as relaxed in r²SCAN", "program": "dft"}, "notes": ["The remaining notes are on the crystal's structure and ground state.", "r²SCAN puts the magnetic metals Cr, Fe and Co too low in energy beside many of their compounds, so one that has been made can seem unstable, most of all where that element is among its competing phases."], "caution": "The crystal's structure or ground state is in some doubt; see the notes after the results.", "structure": {"cell": {"a": 7.415, "b": 15.799, "c": 6.13, "beta": 122.95}, "sites": [["Y", "2a", 0, 0, 0], ["Y", "2a", 0.4619, 0, 0.6609], ["Y", "4b", 0.229, 0.3018, 0.8565], ["Y", "4b", 0.471, 0.1125, 0.1791], ["Y", "4b", 0.5061, 0.3853, 0.5102], ["Co", "2a", 0.7426, 0, 0.148], ["Zn", "4b", 0.2385, 0.2208, 0.3473]], "relaxed_in": "r²SCAN", "starting_structure": "a calculated one from the Alexandria database"}, "ground_state": {"method": "r²SCAN", "program": "dft", "energy_above_hull_meV_per_atom": 112, "magnetic_order": "ferromagnetic", "kind_of_order_is_decided_in_this_method": false}, "notes_on_the_results": {"notes": ["The calculation in r²SCAN gave no ordering temperature. The response couldn't be completed, as happens where a moment dies on the finer mesh or the state is unstable, so there are no values.", "The remaining notes are on the crystal's structure and ground state.", "The magnetic order is undecided, since a rougher run with opposed spins, which are slight within the atomic spheres, ended near or below parallel spins and wasn't followed up. DFT often gives a metal weak moments that the real one lacks, so this one's may not be real."]}, "run_times": {"this_calculation": ["r²SCAN single point (11 atoms, 48 k-points, spin-polarised, light settings): 2.1 min on 4 vCPUs (Intel Xeon).", "r²SCAN single point with exchange couplings, stopped by an error (11 atoms, 320 k-points, spin-polarised): 12 min on 16 vCPUs (Intel Xeon).", "Together these used 3.3 vCPU-hours."]}}